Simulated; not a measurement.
{"formula": "CsMnScSe3", "space_group": "Cmcm", "property": "refractive index and optical absorption", "method": {"name": "r²SCAN+rVV10 by independent particles, moved to HSE06's gap, without excitons, local fields, phonons or spin–orbit coupling", "program": "dft", "known_error": "We have no test on magnets, and in our tests on 54 other crystals with direct gaps over 1.2 eV, it missed the refractive index measured below the gap by 3% on average."}, "notes": ["In a magnet one shift for all transitions is crude, and those within an ion's own shell, which colour many such crystals, are missing.", "The onsets share the error of HSE06's gap. In our tests on eight chalcogenides of divalent manganese, HSE06 missed the measured gap by 0.3 eV on average, and was about 1 eV too narrow in the one oxide.", "The remaining notes are on the crystal's structure and ground state.", "Without a U, the gap in r²SCAN+rVV10 of a compound with moments on an open d shell can be several times too narrow.", "r²SCAN+rVV10 can choose the wrong magnetic order, or give one to a crystal that really has none."], "values": {"refractive_index_at_long_wavelengths": 2.4, "electronic_permittivity": 5.78, "refractive_index_at_589_nm": 2.64, "refractive_index_at_589_nm_by_polarisation": {"along a": 2.72, "along b": 2.39, "along c": 2.79}, "birefringence_at_long_wavelengths": 0.237, "birefringence_at_589_nm": 0.399, "abbe_number": null, "onset_of_direct_absorption_at_1_per_μm_eV": 2.74, "onset_above_band_gap_eV": 0.18, "onset_of_direct_absorption_at_10_per_μm_eV": 2.88, "direct_absorption_at_589_nm_per_μm": 0, "efficiency_of_an_ideal_solar_cell_0.5_μm_thick_by_direct_absorption_percent": 8.1}, "structure": {"cell": {"a": 4.002, "b": 15.861, "c": 10.575}, "sites": [["Cs", "4c", 0, 0.2581, 0.25], ["Mn", "4c", 0, 0.5398, 0.25], ["Sc", "4a", 0, 0, 0], ["Se", "4c", 0, 0.9457, 0.25], ["Se", "8f", 0, 0.3855, 0.5465]], "relaxed_in": "r²SCAN+rVV10", "starting_structure": "a calculated one, made by putting other elements into a structure from the Materials Project or the Crystallography Open Database and relaxing it with the learned potential PET-OMat"}, "ground_state": {"method": "r²SCAN+rVV10", "program": "dft", "energy_above_hull_meV_per_atom": 10, "magnetic_order": "antiferromagnetic"}, "notes_on_the_results": {"notes": ["Every transition is moved up by 0.82 eV, which makes the least direct gap 2.57 eV, as in HSE06. That is also its band gap, to within 0.02 eV.", "The transition across r²SCAN+rVV10's least direct gap is forbidden or nearly so: its Kane energy 2|p|²/m is under 0.01 eV. The first transition at that point whose mean Kane energy is 1 eV or more lies 0.93 eV higher.", "Some polarisation reaches 1 per μm at 2.71 eV, and at 2.82 eV all of them do, a spread of 0.11 eV. By axis, it is first reached at 2.72 eV along a, 2.82 eV along b and 2.71 eV along c.", "Up to 10 eV, the mean ε₂, smoothed by 0.1 eV, has peaks of 6.4 at 3.3 eV, 5.4 at 3.8 eV and 6.1 at 6.3 eV.", "The mean index rises by 0.2889 from 656 to 486 nm, for an Abbe number of 5.7, which doesn't count, since the crystal absorbs at or near those wavelengths.", "Sunlight (AM1.5G) offers 5.5 mA/cm² above the band gap of 2.56 eV, of which a film 500 nm thick on a mirror, with no reflection at its front, absorbs 3.9. With only the radiative loss of a perfect absorber with that gap, a film's efficiency would be 8.1%."]}, "run_times": {"this_property": ["HSE06 single point with band energies (24 atoms, 12 k-points, bands at 7 k-points, spin-polarised): 60 s on 32 vCPUs (Intel Xeon).", "r²SCAN+rVV10 single point with independent-particle optics (24 atoms, 60 k-points, 325 bands, k·p interpolation between the k-points, spin-polarised): 7.2 min on 16 vCPUs (Intel Xeon).", "r²SCAN+rVV10 single point with independent-particle optics (24 atoms, 60 k-points, 1 k-point for the optics, 84 empty bands, spin-polarised): 2.2 min on 16 vCPUs (Intel Xeon).", "Together these used 3.0 vCPU-hours."]}}